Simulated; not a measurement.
{"material": "amorphous Er₀.₆La₀.₄O₁.₅ on GaN", "family": "amorphous insulators on GaN and silicon carbide", "design": {"channel": "GaN", "host": "Er", "guest": "La", "share": 0.4, "nitrogen": 0}, "what": "one periodic stack of amorphous Er₀.₆La₀.₄O₁.₅ and GaN(0001), with two interfaces", "formula": "Er24Ga120La16H18N120O69", "method": "Quenched from the melt with the learned potential PET-MAD, and partly relaxed in r²SCAN (our DFT code) with the channel's inner planes held. The barriers use this stack's line-up, HSE06 edges for the channel, and dielectric-dependent PBE0 edges for the vibrating glass. The channel is two mirrored halves, whose backs are capped with hydrogen and face each other across a gap.", "check_against_measurements": {"summary": "Barriers for holes were compared with 18 photoemission values from three groups, mostly of simple oxides on GaN. A change of insulator within one group's values was 0.63 eV off, against 1.03 eV for predicting no change, but among the metal oxides alone it was hardly better than predicting no change. Barriers for electrons failed the same check (1.6 eV off, no better than no change), and oxynitrides, the interface's own dipole and the other properties are unchecked.", "properties": {"barrier for holes": {"bar": "missed, with an error in a change of 0.63 eV, where 0.5 was allowed and predicting no change gives 1.03", "least_change_taken_as_resolved": "0.65 eV"}}, "failed": {"barrier for electrons": "an error in a change of 1.63 eV, against a bar of 0.50 and 1.60 for predicting no change"}}, "known_limit": "Against 12 measured cases on GaN and SiC, ten of this method's conduction edges were within about 0.8 eV, as often high as low. MgO's was about 3 eV too low, and that of an oxide of Al and Ti 1.5 eV too high. So a change in the barrier for electrons between insulators was no better than predicting none. Where our DFT code holds a lanthanide's 4f shell in the core, it uses pslibrary's PAW files with an added f projector. That projector was set by agreement with VASP, so a repeat in VASP isn't wholly independent.", "caveats": ["The learned potential treated Er as Y. DFT has Er with its 4f shell in the core, so the edges leave out any 4f levels.", "By our own rule, a cell is partly crystallised if its cations' strongest Bragg peak is over half a perfect crystal's. Glassy ones have 0.15 to 0.4 of it, and some lie between.", "The hybrid's gaps of these glasses can miss those of real films by about 2 eV either way. Silica's is 9.9 eV against a measured 8.9 (Afanas'ev and Stesmans, 2000), and MgO's barriers on GaN are 2.3 eV for holes and 0.1 for electrons, against a measured 1.2 and 2.8 (Supardan and colleagues, 2019)."], "quench_ps": 13.8, "partly_crystallised": false, "strongest_bragg_peak_of_the_cations": 0.397, "barriers_ev": {"electrons": 1.667, "holes": 0.62}, "r2scan_gap_at_one_k_point_ev": 1.961, "largest_force_left_ev_angstrom": 0.303, "structure_from_learned_potential": {"lattice_angstrom": [[9.567, 5.524, 0.0], [-9.567, 5.524, 0.0], [0.0, 0.0, 47.976]], "sites_fractional": [["Ga", 0.9961, 0.499, 0.5882], ["Ga", 0.1665, 0.8326, 0.5781], ["Ga", 0.9934, 0.9917, 0.5818], ["Ga", 0.1712, 0.3422, 0.5845], ["Ga", 0.3315, 0.6698, 0.5865], ["Ga", 0.3281, 0.1679, 0.5882], ["Ga", 0.503, 0.5027, 0.5735], ["Ga", 0.6619, 0.83, 0.5837], ["Ga", 0.5064, 0.0017, 0.5878], ["Ga", 0.6714, 0.3312, 0.5875], ["Ga", 0.8287, 0.6617, 0.5865], ["Ga", 0.8449, 0.1669, 0.5851], ["N", 0.1633, 0.6635, 0.5718], ["N", 0.3361, 0.0039, 0.574], ["N", 0.1637, 0.1672, 0.572], ["N", 0.3366, 0.5072, 0.5702], ["N", 0.4961, 0.8337, 0.5715], ["N", 0.5, 0.3306, 0.5727], ["N", 0.6709, 0.6692, 0.5694], ["N", 0.8284, 0.9951, 0.5702], ["N", 0.6719, 0.166, 0.5726], ["N", 0.8321, 0.4985, 0.5722], ["N", 0.9965, 0.825, 0.5703], ["N", 0.0042, 0.3398, 0.5716], ["Ga", 0.1655, 0.6637, 0.5305], ["Ga", 0.3361, 0.0023, 0.531], ["Ga", 0.1668, 0.1673, 0.5311], ["Ga", 0.3306, 0.501, 0.5293], ["Ga", 0.4992, 0.8336, 0.5311], ["Ga", 0.5007, 0.3294, 0.5303], ["Ga", 0.6707, 0.6703, 0.5289], ["Ga", 0.8322, 0.0002, 0.5301], ["Ga", 0.6679, 0.1664, 0.5317], ["Ga", 0.8336, 0.4996, 0.5317], ["Ga", 0.9981, 0.8317, 0.5295], ["Ga", 0.9998, 0.3343, 0.531], ["N", 0.0, 0.5, 0.5173], ["N", 0.1667, 0.8333, 0.5173], ["N", 0.0, 0.0, 0.5173], ["N", 0.1667, 0.3333, 0.5173], ["N", 0.3333, 0.6667, 0.5173], ["N", 0.3333, 0.1667, 0.5173], ["N", 0.5, 0.5, 0.5173], ["N", 0.6667, 0.8333, 0.5173], ["N", 0.5, 0.0, 0.5173], ["N", 0.6667, 0.3333, 0.5173], ["N", 0.8333, 0.6667, 0.5173], ["N", 0.8333, 0.1667, 0.5173], ["Ga", 0.0, 0.5, 0.4766], ["Ga", 0.1667, 0.8333, 0.4766], ["Ga", 0.0, 0.0, 0.4766], ["Ga", 0.1667, 0.3333, 0.4766], ["Ga", 0.3333, 0.6667, 0.4766], ["Ga", 0.3333, 0.1667, 0.4766], ["Ga", 0.5, 0.5, 0.4766], ["Ga", 0.6667, 0.8333, 0.4766], ["Ga", 0.5, 0.0, 0.4766], ["Ga", 0.6667, 0.3333, 0.4766], ["Ga", 0.8333, 0.6667, 0.4766], ["Ga", 0.8333, 0.1667, 0.4766], ["N", 0.1667, 0.6667, 0.4632], ["N", 0.3333, 1.0, 0.4632], ["N", 0.1667, 0.1667, 0.4632], ["N", 0.3333, 0.5, 0.4632], ["N", 0.5, 0.8333, 0.4632], ["N", 0.5, 0.3333, 0.4632], ["N", 0.6667, 0.6667, 0.4632], ["N", 0.8333, 1.0, 0.4632], ["N", 0.6667, 0.1667, 0.4632], ["N", 0.8333, 0.5, 0.4632], ["N", 0.0, 0.8333, 0.4632], ["N", 1.0, 0.3333, 0.4632], ["Ga", 0.1667, 0.6667, 0.4224], ["Ga", 0.3333, 1.0, 0.4224], ["Ga", 0.1667, 0.1667, 0.4224], ["Ga", 0.3333, 0.5, 0.4224], ["Ga", 0.5, 0.8333, 0.4224], ["Ga", 0.5, 0.3333, 0.4224], ["Ga", 0.6667, 0.6667, 0.4224], ["Ga", 0.8333, 1.0, 0.4224], ["Ga", 0.6667, 0.1667, 0.4224], ["Ga", 0.8333, 0.5, 0.4224], ["Ga", 0.0, 0.8333, 0.4224], ["Ga", 1.0, 0.3333, 0.4224], ["N", 0.0, 0.5, 0.4091], ["N", 0.1667, 0.8333, 0.4091], ["N", 0.0, 0.0, 0.4091], ["N", 0.1667, 0.3333, 0.4091], ["N", 0.3333, 0.6667, 0.4091], ["N", 0.3333, 0.1667, 0.4091], ["N", 0.5, 0.5, 0.4091], ["N", 0.6667, 0.8333, 0.4091], ["N", 0.5, 0.0, 0.4091], ["N", 0.6667, 0.3333, 0.4091], ["N", 0.8333, 0.6667, 0.4091], ["N", 0.8333, 0.1667, 0.4091], ["Ga", 0.0, 0.5, 0.3683], ["Ga", 0.1667, 0.8333, 0.3683], ["Ga", 0.0, 0.0, 0.3683], ["Ga", 0.1667, 0.3333, 0.3683], ["Ga", 0.3333, 0.6667, 0.3683], ["Ga", 0.3333, 0.1667, 0.3683], ["Ga", 0.5, 0.5, 0.3683], ["Ga", 0.6667, 0.8333, 0.3683], ["Ga", 0.5, 0.0, 0.3683], ["Ga", 0.6667, 0.3333, 0.3683], ["Ga", 0.8333, 0.6667, 0.3683], ["Ga", 0.8333, 0.1667, 0.3683], ["N", 0.1667, 0.6667, 0.3549], ["N", 0.3333, 1.0, 0.3549], ["N", 0.1667, 0.1667, 0.3549], ["N", 0.3333, 0.5, 0.3549], ["N", 0.5, 0.8333, 0.3549], ["N", 0.5, 0.3333, 0.3549], ["N", 0.6667, 0.6667, 0.3549], ["N", 0.8333, 1.0, 0.3549], ["N", 0.6667, 0.1667, 0.3549], ["N", 0.8333, 0.5, 0.3549], ["N", 0.0, 0.8333, 0.3549], ["N", 1.0, 0.3333, 0.3549], ["H", 0.3333, 1.0, 0.3337], ["H", 0.1667, 0.1667, 0.3337], ["H", 0.3333, 0.5, 0.3337], ["H", 0.5, 0.8333, 0.3337], ["H", 0.6667, 0.6667, 0.3337], ["H", 0.6667, 0.1667, 0.3337], ["H", 0.8333, 0.5, 0.3337], ["H", 0.0, 0.8333, 0.3337], ["H", 1.0, 0.3333, 0.3337], ["Ga", 0.0025, 0.4991, 0.9991], ["Ga", 0.1713, 0.8324, 0.0007], ["Ga", 0.0004, 0.9999, 0.0001], ["Ga", 0.1662, 0.3297, 0.0015], ["Ga", 0.3324, 0.661, 0.9981], ["Ga", 0.3309, 0.1663, 0.9983], ["Ga", 0.5008, 0.4961, 0.9995], ["Ga", 0.6684, 0.832, 0.9955], ["Ga", 0.5001, 0.9998, 0.0081], ["Ga", 0.6597, 0.3298, 0.0022], ["Ga", 0.8431, 0.6702, 0.9991], ["Ga", 0.8307, 0.1636, 0.9986], ["N", 0.1689, 0.6643, 0.0131], ["N", 0.3345, 0.002, 0.0141], ["N", 0.1666, 0.1642, 0.0142], ["N", 0.3352, 0.4992, 0.0132], ["N", 0.5003, 0.8303, 0.0116], ["N", 0.4941, 0.3301, 0.0143], ["N", 0.6691, 0.6671, 0.0114], ["N", 0.8296, 0.9966, 0.0121], ["N", 0.6686, 0.1651, 0.0147], ["N", 0.8336, 0.4977, 0.0128], ["N", 0.0066, 0.8363, 0.0137], ["N", 0.997, 0.33, 0.013], ["Ga", 0.167, 0.6659, 0.0538], ["Ga", 0.3315, 0.0008, 0.055], ["Ga", 0.1668, 0.1661, 0.0542], ["Ga", 0.3339, 0.4999, 0.0539], ["Ga", 0.5004, 0.8303, 0.0541], ["Ga", 0.4983, 0.3329, 0.0544], ["Ga", 0.6673, 0.667, 0.0529], ["Ga", 0.8325, 0.9992, 0.0532], ["Ga", 0.6693, 0.1683, 0.0554], ["Ga", 0.8342, 0.5006, 0.0537], ["Ga", 0.0006, 0.8338, 0.0541], ["Ga", 0.9994, 0.333, 0.0538], ["N", 0.0, 0.5, 0.0675], ["N", 0.1667, 0.8333, 0.0675], ["N", 0.0, 0.0, 0.0675], ["N", 0.1667, 0.3333, 0.0675], ["N", 0.3333, 0.6667, 0.0675], ["N", 0.3333, 0.1667, 0.0675], ["N", 0.5, 0.5, 0.0675], ["N", 0.6667, 0.8333, 0.0675], ["N", 0.5, 0.0, 0.0675], ["N", 0.6667, 0.3333, 0.0675], ["N", 0.8333, 0.6667, 0.0675], ["N", 0.8333, 0.1667, 0.0675], ["Ga", 0.0, 0.5, 0.1083], ["Ga", 0.1667, 0.8333, 0.1083], ["Ga", 0.0, 0.0, 0.1083], ["Ga", 0.1667, 0.3333, 0.1083], ["Ga", 0.3333, 0.6667, 0.1083], ["Ga", 0.3333, 0.1667, 0.1083], ["Ga", 0.5, 0.5, 0.1083], ["Ga", 0.6667, 0.8333, 0.1083], ["Ga", 0.5, 0.0, 0.1083], ["Ga", 0.6667, 0.3333, 0.1083], ["Ga", 0.8333, 0.6667, 0.1083], ["Ga", 0.8333, 0.1667, 0.1083], ["N", 0.1667, 0.6667, 0.1216], ["N", 0.3333, 1.0, 0.1216], ["N", 0.1667, 0.1667, 0.1216], ["N", 0.3333, 0.5, 0.1216], ["N", 0.5, 0.8333, 0.1216], ["N", 0.5, 0.3333, 0.1216], ["N", 0.6667, 0.6667, 0.1216], ["N", 0.8333, 1.0, 0.1216], ["N", 0.6667, 0.1667, 0.1216], ["N", 0.8333, 0.5, 0.1216], ["N", 0.0, 0.8333, 0.1216], ["N", 1.0, 0.3333, 0.1216], ["Ga", 0.1667, 0.6667, 0.1624], ["Ga", 0.3333, 1.0, 0.1624], ["Ga", 0.1667, 0.1667, 0.1624], ["Ga", 0.3333, 0.5, 0.1624], ["Ga", 0.5, 0.8333, 0.1624], ["Ga", 0.5, 0.3333, 0.1624], ["Ga", 0.6667, 0.6667, 0.1624], ["Ga", 0.8333, 1.0, 0.1624], ["Ga", 0.6667, 0.1667, 0.1624], ["Ga", 0.8333, 0.5, 0.1624], ["Ga", 0.0, 0.8333, 0.1624], ["Ga", 1.0, 0.3333, 0.1624], ["N", 0.0, 0.5, 0.1757], ["N", 0.1667, 0.8333, 0.1757], ["N", 0.0, 0.0, 0.1757], ["N", 0.1667, 0.3333, 0.1757], ["N", 0.3333, 0.6667, 0.1757], ["N", 0.3333, 0.1667, 0.1757], ["N", 0.5, 0.5, 0.1757], ["N", 0.6667, 0.8333, 0.1757], ["N", 0.5, 0.0, 0.1757], ["N", 0.6667, 0.3333, 0.1757], ["N", 0.8333, 0.6667, 0.1757], ["N", 0.8333, 0.1667, 0.1757], ["Ga", 0.0, 0.5, 0.2165], ["Ga", 0.1667, 0.8333, 0.2165], ["Ga", 0.0, 0.0, 0.2165], ["Ga", 0.1667, 0.3333, 0.2165], ["Ga", 0.3333, 0.6667, 0.2165], ["Ga", 0.3333, 0.1667, 0.2165], ["Ga", 0.5, 0.5, 0.2165], ["Ga", 0.6667, 0.8333, 0.2165], ["Ga", 0.5, 0.0, 0.2165], ["Ga", 0.6667, 0.3333, 0.2165], ["Ga", 0.8333, 0.6667, 0.2165], ["Ga", 0.8333, 0.1667, 0.2165], ["N", 0.1667, 0.6667, 0.2299], ["N", 0.3333, 1.0, 0.2299], ["N", 0.1667, 0.1667, 0.2299], ["N", 0.3333, 0.5, 0.2299], ["N", 0.5, 0.8333, 0.2299], ["N", 0.5, 0.3333, 0.2299], ["N", 0.6667, 0.6667, 0.2299], ["N", 0.8333, 1.0, 0.2299], ["N", 0.6667, 0.1667, 0.2299], ["N", 0.8333, 0.5, 0.2299], ["N", 0.0, 0.8333, 0.2299], ["N", 1.0, 0.3333, 0.2299], ["H", 0.3333, 1.0, 0.2511], ["H", 0.1667, 0.1667, 0.2511], ["H", 0.3333, 0.5, 0.2511], ["H", 0.5, 0.8333, 0.2511], ["H", 0.6667, 0.6667, 0.2511], ["H", 0.6667, 0.1667, 0.2511], ["H", 0.8333, 0.5, 0.2511], ["H", 0.0, 0.8333, 0.2511], ["H", 1.0, 0.3333, 0.2511], ["O", 0.0785, 0.1855, 0.7764], ["La", 0.2386, 0.2551, 0.813], ["O", 0.7002, 0.9554, 0.6715], ["Er", 0.8232, 0.5093, 0.654], ["O", 0.5649, 0.7185, 0.7321], ["Er", 0.4981, 0.8061, 0.6488], ["O", 0.7141, 0.6877, 0.894], ["O", 0.7784, 0.3138, 0.6794], ["O", 0.8151, 0.1635, 0.9592], ["O", 0.2081, 0.8426, 0.9628], ["O", 0.9198, 0.7721, 0.8555], ["O", 0.0562, 0.874, 0.7983], ["La", 0.4194, 0.1344, 0.6993], ["O", 0.6774, 0.3229, 0.6253], ["O", 0.9898, 0.505, 0.6264], ["O", 0.4191, 0.3857, 0.903], ["La", 0.4604, 0.1222, 0.8225], ["La", 0.7079, 0.9641, 0.7228], ["O", 0.8999, 0.2019, 0.7267], ["O", 0.3117, 0.6899, 0.7707], ["O", 0.5008, 0.4829, 0.9605], ["La", 0.1549, 0.4999, 0.6581], ["O", 0.3503, 0.1403, 0.7832], ["O", 0.3241, 0.8634, 0.8329], ["O", 0.2545, 0.909, 0.691], ["La", 0.1636, 0.8748, 0.865], ["O", 0.7528, 0.5752, 0.8017], ["O", 0.3315, 0.6467, 0.9593], ["Er", 0.3234, 0.4668, 0.9369], ["O", 0.5687, 0.7006, 0.8345], ["O", 0.1472, 0.5139, 0.7193], ["O", 0.316, 0.1959, 0.6257], ["O", 0.893, 0.1683, 0.6222], ["La", 0.5163, 0.6935, 0.7815], ["Er", 0.8422, 0.4448, 0.8189], ["La", 0.2998, 0.7706, 0.7235], ["O", 0.3138, 0.1448, 0.9604], ["O", 0.8738, 0.6962, 0.9618], ["La", 0.564, 0.3826, 0.775], ["O", 0.3122, 0.674, 0.6241], ["Er", 0.0247, 0.8213, 0.7009], ["La", 0.4931, 0.833, 0.859], ["O", 0.0661, 0.7536, 0.9074], ["O", 0.0232, 0.0436, 0.9038], ["O", 0.7143, 0.4658, 0.9196], ["O", 0.0145, 0.9938, 0.6743], ["La", 0.4598, 0.4396, 0.639], ["O", 0.6201, 0.0549, 0.8408], ["Er", 0.5772, 0.9417, 0.9293], ["La", 0.15, 0.727, 0.7952], ["Er", 0.6939, 0.6429, 0.9392], ["O", 0.1193, 0.2912, 0.6741], ["O", 0.6255, 0.2892, 0.9657], ["La", 0.8816, 0.4097, 0.7199], ["O", 0.7122, 0.3962, 0.8586], ["O", 0.7899, 0.6884, 0.6819], ["O", 0.2933, 0.0758, 0.9043], ["Er", 0.0811, 0.4304, 0.8673], ["O", 0.6765, 0.2615, 0.7962], ["O", 0.6622, 0.4434, 0.7313], ["O", 0.6539, 0.8256, 0.9564], ["O", 0.2594, 0.1576, 0.7226], ["Er", 0.225, 0.2156, 0.8843], ["O", 0.0036, 0.0148, 0.962], ["O", 0.6951, 0.9746, 0.8919], ["O", 0.378, 0.4505, 0.7773], ["O", 0.7915, 0.6453, 0.6238], ["Er", 0.1396, 0.012, 0.7612], ["O", 0.0086, 0.4859, 0.7848], ["Er", 0.5964, 0.5684, 0.7051], ["O", 0.9793, 0.9562, 0.6186], ["O", 0.239, 0.0986, 0.847], ["Er", 0.7279, 0.1591, 0.6471], ["Er", 0.845, 0.9032, 0.8782], ["O", 0.1421, 0.3469, 0.9069], ["Er", 0.9959, 0.1744, 0.9378], ["O", 0.2114, 0.3771, 0.6218], ["Er", 0.8484, 0.8025, 0.8127], ["Er", 0.8667, 0.5797, 0.8858], ["Er", 0.8097, 0.3571, 0.9409], ["Er", 0.4844, 0.2548, 0.93], ["O", 0.6129, 0.1549, 0.9153], ["O", 0.5225, 0.3821, 0.6763], ["O", 0.3851, 0.7899, 0.9048], ["La", 0.157, 0.4243, 0.7607], ["O", 0.9873, 0.6, 0.6874], ["O", 0.0412, 0.5947, 0.8487], ["O", 0.5155, 0.992, 0.72], ["O", 0.9069, 0.2872, 0.8423], ["La", 0.8155, 0.1085, 0.8066], ["Er", 0.1774, 0.6803, 0.9361], ["Er", 0.7317, 0.211, 0.8755], ["O", 0.2507, 0.3883, 0.8518], ["O", 0.4442, 0.598, 0.669], ["Er", 0.8178, 0.8412, 0.6492], ["O", 0.9653, 0.9402, 0.7301], ["O", 0.4751, 0.3457, 0.8244], ["La", 0.5463, 0.5023, 0.859], ["O", 0.6351, 0.7863, 0.6208], ["O", 0.1467, 0.8165, 0.7461], ["O", 0.5334, 0.9997, 0.6257], ["O", 0.8747, 0.9915, 0.8363], ["Er", 0.1011, 0.1568, 0.6395], ["O", 0.9118, 0.3938, 0.8982], ["Er", 0.0609, 0.1491, 0.7093], ["O", 0.7316, 0.8971, 0.7835], ["O", 0.0109, 0.5029, 0.9603], ["O", 0.1653, 0.3222, 0.9634], ["Er", 0.1353, 0.9603, 0.9372]]}, "structure_after_r2scan": {"lattice_angstrom": [[9.567, 5.524, 0.0], [-9.567, 5.524, 0.0], [0.0, 0.0, 47.976]], "sites_fractional": [["Ga", 0.998, 0.4989, 0.5874], ["Ga", 0.1674, 0.8331, 0.5786], ["Ga", 0.9922, 0.9949, 0.5827], ["Ga", 0.1702, 0.3354, 0.5856], ["Ga", 0.3318, 0.668, 0.5874], ["Ga", 0.3284, 0.1639, 0.5872], ["Ga", 0.5022, 0.5042, 0.5757], ["Ga", 0.6648, 0.8319, 0.5842], ["Ga", 0.507, 0.0, 0.5889], ["Ga", 0.6693, 0.3364, 0.5889], ["Ga", 0.8341, 0.6651, 0.5867], ["Ga", 0.8409, 0.1694, 0.5865], ["N", 0.1654, 0.6648, 0.5719], ["N", 0.338, 0.0016, 0.5734], ["N", 0.1642, 0.1645, 0.5716], ["N", 0.3341, 0.5042, 0.5709], ["N", 0.497, 0.8323, 0.572], ["N", 0.4983, 0.3317, 0.5726], ["N", 0.6723, 0.6686, 0.5701], ["N", 0.8281, 0.9991, 0.5706], ["N", 0.6693, 0.1699, 0.5736], ["N", 0.8329, 0.4993, 0.5724], ["N", 0.9992, 0.8302, 0.5706], ["N", 0.0054, 0.3379, 0.572], ["Ga", 0.166, 0.664, 0.5308], ["Ga", 0.3365, 0.0019, 0.5312], ["Ga", 0.1665, 0.167, 0.5311], ["Ga", 0.3307, 0.5007, 0.5301], ["Ga", 0.4992, 0.8336, 0.5316], ["Ga", 0.5006, 0.3305, 0.5308], ["Ga", 0.6701, 0.6696, 0.5296], ["Ga", 0.8321, 0.0007, 0.5306], ["Ga", 0.6676, 0.1671, 0.5325], ["Ga", 0.8332, 0.4994, 0.5319], ["Ga", 0.9984, 0.8324, 0.53], ["Ga", 0.0001, 0.3338, 0.5316], ["N", 0.0, 0.5, 0.5173], ["N", 0.1667, 0.8333, 0.5173], ["N", 0.0, 0.0, 0.5173], ["N", 0.1667, 0.3333, 0.5173], ["N", 0.3333, 0.6667, 0.5173], ["N", 0.3333, 0.1667, 0.5173], ["N", 0.5, 0.5, 0.5173], ["N", 0.6667, 0.8333, 0.5173], ["N", 0.5, 0.0, 0.5173], ["N", 0.6667, 0.3333, 0.5173], ["N", 0.8333, 0.6667, 0.5173], ["N", 0.8333, 0.1667, 0.5173], ["Ga", 0.0, 0.5, 0.4766], ["Ga", 0.1667, 0.8333, 0.4766], ["Ga", 0.0, 0.0, 0.4766], ["Ga", 0.1667, 0.3333, 0.4766], ["Ga", 0.3333, 0.6667, 0.4766], ["Ga", 0.3333, 0.1667, 0.4766], ["Ga", 0.5, 0.5, 0.4766], ["Ga", 0.6667, 0.8333, 0.4766], ["Ga", 0.5, 0.0, 0.4766], ["Ga", 0.6667, 0.3333, 0.4766], ["Ga", 0.8333, 0.6667, 0.4766], ["Ga", 0.8333, 0.1667, 0.4766], ["N", 0.1667, 0.6667, 0.4632], ["N", 0.3333, 1.0, 0.4632], ["N", 0.1667, 0.1667, 0.4632], ["N", 0.3333, 0.5, 0.4632], ["N", 0.5, 0.8333, 0.4632], ["N", 0.5, 0.3333, 0.4632], ["N", 0.6667, 0.6667, 0.4632], ["N", 0.8333, 1.0, 0.4632], ["N", 0.6667, 0.1667, 0.4632], ["N", 0.8333, 0.5, 0.4632], ["N", 0.0, 0.8333, 0.4632], ["N", 1.0, 0.3333, 0.4632], ["Ga", 0.1667, 0.6667, 0.4224], ["Ga", 0.3333, 1.0, 0.4224], ["Ga", 0.1667, 0.1667, 0.4224], ["Ga", 0.3333, 0.5, 0.4224], ["Ga", 0.5, 0.8333, 0.4224], ["Ga", 0.5, 0.3333, 0.4224], ["Ga", 0.6667, 0.6667, 0.4224], ["Ga", 0.8333, 1.0, 0.4224], ["Ga", 0.6667, 0.1667, 0.4224], ["Ga", 0.8333, 0.5, 0.4224], ["Ga", 0.0, 0.8333, 0.4224], ["Ga", 1.0, 0.3333, 0.4224], ["N", 0.0, 0.5, 0.4091], ["N", 0.1667, 0.8333, 0.4091], ["N", 0.0, 0.0, 0.4091], ["N", 0.1667, 0.3333, 0.4091], ["N", 0.3333, 0.6667, 0.4091], ["N", 0.3333, 0.1667, 0.4091], ["N", 0.5, 0.5, 0.4091], ["N", 0.6667, 0.8333, 0.4091], ["N", 0.5, 0.0, 0.4091], ["N", 0.6667, 0.3333, 0.4091], ["N", 0.8333, 0.6667, 0.4091], ["N", 0.8333, 0.1667, 0.4091], ["Ga", 0.0, 0.5, 0.3683], ["Ga", 0.1667, 0.8333, 0.3683], ["Ga", 0.0, 0.0, 0.3683], ["Ga", 0.1667, 0.3333, 0.3683], ["Ga", 0.3333, 0.6667, 0.3683], ["Ga", 0.3333, 0.1667, 0.3683], ["Ga", 0.5, 0.5, 0.3683], ["Ga", 0.6667, 0.8333, 0.3683], ["Ga", 0.5, 0.0, 0.3683], ["Ga", 0.6667, 0.3333, 0.3683], ["Ga", 0.8333, 0.6667, 0.3683], ["Ga", 0.8333, 0.1667, 0.3683], ["N", 0.1667, 0.6667, 0.3549], ["N", 0.3333, 1.0, 0.3549], ["N", 0.1667, 0.1667, 0.3549], ["N", 0.3333, 0.5, 0.3549], ["N", 0.5, 0.8333, 0.3549], ["N", 0.5, 0.3333, 0.3549], ["N", 0.6667, 0.6667, 0.3549], ["N", 0.8333, 1.0, 0.3549], ["N", 0.6667, 0.1667, 0.3549], ["N", 0.8333, 0.5, 0.3549], ["N", 0.0, 0.8333, 0.3549], ["N", 1.0, 0.3333, 0.3549], ["H", 0.3333, 1.0, 0.3337], ["H", 0.1667, 0.1667, 0.3337], ["H", 0.3333, 0.5, 0.3337], ["H", 0.5, 0.8333, 0.3337], ["H", 0.6667, 0.6667, 0.3337], ["H", 0.6667, 0.1667, 0.3337], ["H", 0.8333, 0.5, 0.3337], ["H", 0.0, 0.8333, 0.3337], ["H", 1.0, 0.3333, 0.3337], ["Ga", 0.9981, 0.4987, 0.0003], ["Ga", 0.1689, 0.8324, 0.0015], ["Ga", 0.9993, 0.0005, 0.9988], ["Ga", 0.1632, 0.3286, 0.0003], ["Ga", 0.3306, 0.6595, 0.9974], ["Ga", 0.3303, 0.1664, 0.9985], ["Ga", 0.4999, 0.4972, 0.9992], ["Ga", 0.6672, 0.8321, 0.9955], ["Ga", 0.4987, 0.9997, 0.0076], ["Ga", 0.6597, 0.3322, 0.0018], ["Ga", 0.8387, 0.6709, 0.9983], ["Ga", 0.8316, 0.165, 0.9981], ["N", 0.1679, 0.6638, 0.0132], ["N", 0.3334, 0.0022, 0.0143], ["N", 0.1653, 0.1644, 0.0137], ["N", 0.3327, 0.4977, 0.0127], ["N", 0.4979, 0.8295, 0.0114], ["N", 0.4935, 0.3309, 0.0141], ["N", 0.6668, 0.6675, 0.0118], ["N", 0.8297, 0.9978, 0.0118], ["N", 0.6678, 0.1661, 0.014], ["N", 0.8314, 0.5001, 0.0132], ["N", 0.0036, 0.8363, 0.0134], ["N", 0.9964, 0.3306, 0.0131], ["Ga", 0.1671, 0.6658, 0.0538], ["Ga", 0.3316, 0.001, 0.055], ["Ga", 0.1664, 0.1662, 0.0538], ["Ga", 0.3334, 0.4993, 0.0534], ["Ga", 0.5, 0.83, 0.0538], ["Ga", 0.4982, 0.3331, 0.0541], ["Ga", 0.667, 0.6669, 0.0528], ["Ga", 0.8327, 0.9994, 0.0529], ["Ga", 0.6693, 0.1684, 0.0549], ["Ga", 0.8337, 0.5013, 0.0538], ["Ga", 0.9998, 0.8339, 0.0538], ["Ga", 0.9996, 0.3329, 0.0537], ["N", 0.0, 0.5, 0.0675], ["N", 0.1667, 0.8333, 0.0675], ["N", 0.0, 0.0, 0.0675], ["N", 0.1667, 0.3333, 0.0675], ["N", 0.3333, 0.6667, 0.0675], ["N", 0.3333, 0.1667, 0.0675], ["N", 0.5, 0.5, 0.0675], ["N", 0.6667, 0.8333, 0.0675], ["N", 0.5, 0.0, 0.0675], ["N", 0.6667, 0.3333, 0.0675], ["N", 0.8333, 0.6667, 0.0675], ["N", 0.8333, 0.1667, 0.0675], ["Ga", 0.0, 0.5, 0.1083], ["Ga", 0.1667, 0.8333, 0.1083], ["Ga", 0.0, 0.0, 0.1083], ["Ga", 0.1667, 0.3333, 0.1083], ["Ga", 0.3333, 0.6667, 0.1083], ["Ga", 0.3333, 0.1667, 0.1083], ["Ga", 0.5, 0.5, 0.1083], ["Ga", 0.6667, 0.8333, 0.1083], ["Ga", 0.5, 0.0, 0.1083], ["Ga", 0.6667, 0.3333, 0.1083], ["Ga", 0.8333, 0.6667, 0.1083], ["Ga", 0.8333, 0.1667, 0.1083], ["N", 0.1667, 0.6667, 0.1216], ["N", 0.3333, 1.0, 0.1216], ["N", 0.1667, 0.1667, 0.1216], ["N", 0.3333, 0.5, 0.1216], ["N", 0.5, 0.8333, 0.1216], ["N", 0.5, 0.3333, 0.1216], ["N", 0.6667, 0.6667, 0.1216], ["N", 0.8333, 1.0, 0.1216], ["N", 0.6667, 0.1667, 0.1216], ["N", 0.8333, 0.5, 0.1216], ["N", 0.0, 0.8333, 0.1216], ["N", 1.0, 0.3333, 0.1216], ["Ga", 0.1667, 0.6667, 0.1624], ["Ga", 0.3333, 1.0, 0.1624], ["Ga", 0.1667, 0.1667, 0.1624], ["Ga", 0.3333, 0.5, 0.1624], ["Ga", 0.5, 0.8333, 0.1624], ["Ga", 0.5, 0.3333, 0.1624], ["Ga", 0.6667, 0.6667, 0.1624], ["Ga", 0.8333, 1.0, 0.1624], ["Ga", 0.6667, 0.1667, 0.1624], ["Ga", 0.8333, 0.5, 0.1624], ["Ga", 0.0, 0.8333, 0.1624], ["Ga", 1.0, 0.3333, 0.1624], ["N", 0.0, 0.5, 0.1757], ["N", 0.1667, 0.8333, 0.1757], ["N", 0.0, 0.0, 0.1757], ["N", 0.1667, 0.3333, 0.1757], ["N", 0.3333, 0.6667, 0.1757], ["N", 0.3333, 0.1667, 0.1757], ["N", 0.5, 0.5, 0.1757], ["N", 0.6667, 0.8333, 0.1757], ["N", 0.5, 0.0, 0.1757], ["N", 0.6667, 0.3333, 0.1757], ["N", 0.8333, 0.6667, 0.1757], ["N", 0.8333, 0.1667, 0.1757], ["Ga", 0.0, 0.5, 0.2165], ["Ga", 0.1667, 0.8333, 0.2165], ["Ga", 0.0, 0.0, 0.2165], ["Ga", 0.1667, 0.3333, 0.2165], ["Ga", 0.3333, 0.6667, 0.2165], ["Ga", 0.3333, 0.1667, 0.2165], ["Ga", 0.5, 0.5, 0.2165], ["Ga", 0.6667, 0.8333, 0.2165], ["Ga", 0.5, 0.0, 0.2165], ["Ga", 0.6667, 0.3333, 0.2165], ["Ga", 0.8333, 0.6667, 0.2165], ["Ga", 0.8333, 0.1667, 0.2165], ["N", 0.1667, 0.6667, 0.2299], ["N", 0.3333, 1.0, 0.2299], ["N", 0.1667, 0.1667, 0.2299], ["N", 0.3333, 0.5, 0.2299], ["N", 0.5, 0.8333, 0.2299], ["N", 0.5, 0.3333, 0.2299], ["N", 0.6667, 0.6667, 0.2299], ["N", 0.8333, 1.0, 0.2299], ["N", 0.6667, 0.1667, 0.2299], ["N", 0.8333, 0.5, 0.2299], ["N", 0.0, 0.8333, 0.2299], ["N", 1.0, 0.3333, 0.2299], ["H", 0.3333, 1.0, 0.2511], ["H", 0.1667, 0.1667, 0.2511], ["H", 0.3333, 0.5, 0.2511], ["H", 0.5, 0.8333, 0.2511], ["H", 0.6667, 0.6667, 0.2511], ["H", 0.6667, 0.1667, 0.2511], ["H", 0.8333, 0.5, 0.2511], ["H", 0.0, 0.8333, 0.2511], ["H", 1.0, 0.3333, 0.2511], ["O", 0.054, 0.1566, 0.785], ["La", 0.2555, 0.2513, 0.8136], ["O", 0.6958, 0.9486, 0.6716], ["Er", 0.8519, 0.5254, 0.6534], ["O", 0.5794, 0.6937, 0.7357], ["Er", 0.5027, 0.7887, 0.649], ["O", 0.6687, 0.7189, 0.8954], ["O", 0.8088, 0.3286, 0.6759], ["O", 0.8205, 0.1715, 0.9592], ["O", 0.2001, 0.8387, 0.9638], ["O", 0.9129, 0.7547, 0.8611], ["O", 0.0513, 0.8675, 0.8027], ["La", 0.3927, 0.1312, 0.7173], ["O", 0.6619, 0.3516, 0.627], ["O", 0.9986, 0.5091, 0.6254], ["O", 0.4236, 0.3779, 0.9043], ["La", 0.4674, 0.0976, 0.8164], ["La", 0.6852, 0.9455, 0.7286], ["O", 0.8837, 0.1885, 0.7285], ["O", 0.2943, 0.672, 0.7673], ["O", 0.498, 0.4874, 0.9603], ["La", 0.1414, 0.466, 0.6566], ["O", 0.3503, 0.1206, 0.777], ["O", 0.336, 0.8446, 0.8315], ["O", 0.2298, 0.9317, 0.6987], ["La", 0.1925, 0.8752, 0.8663], ["O", 0.7906, 0.5667, 0.8043], ["O", 0.3194, 0.635, 0.9585], ["Er", 0.3178, 0.4571, 0.9367], ["O", 0.5893, 0.6686, 0.8296], ["O", 0.1332, 0.4907, 0.7187], ["O", 0.3172, 0.1685, 0.6252], ["O", 0.8735, 0.1798, 0.6237], ["La", 0.5021, 0.687, 0.7815], ["Er", 0.8574, 0.4246, 0.8208], ["La", 0.2603, 0.7515, 0.7211], ["O", 0.3182, 0.1438, 0.9606], ["O", 0.8589, 0.6995, 0.9611], ["La", 0.5939, 0.4023, 0.7783], ["O", 0.3143, 0.6596, 0.6252], ["Er", 0.0044, 0.811, 0.7044], ["La", 0.5234, 0.826, 0.8568], ["O", 0.0822, 0.7548, 0.9083], ["O", 0.04, 0.0388, 0.9042], ["O", 0.7291, 0.4854, 0.9164], ["O", 0.0009, 0.971, 0.6758], ["La", 0.47, 0.397, 0.644], ["O", 0.6194, 0.0553, 0.8454], ["Er", 0.6016, 0.9526, 0.9276], ["La", 0.1395, 0.7109, 0.7942], ["Er", 0.6825, 0.6397, 0.9369], ["O", 0.1092, 0.266, 0.6743], ["O", 0.6308, 0.3069, 0.9649], ["La", 0.8805, 0.4021, 0.7193], ["O", 0.7349, 0.3985, 0.8599], ["O", 0.7842, 0.6665, 0.6815], ["O", 0.305, 0.0746, 0.9057], ["Er", 0.0905, 0.4171, 0.868], ["O", 0.6907, 0.2569, 0.7967], ["O", 0.6698, 0.4348, 0.7327], ["O", 0.6496, 0.8275, 0.9572], ["O", 0.2087, 0.1678, 0.7309], ["Er", 0.2343, 0.2085, 0.8847], ["O", 0.0072, 0.0182, 0.9608], ["O", 0.7671, 0.0324, 0.8987], ["O", 0.3772, 0.4392, 0.779], ["O", 0.8301, 0.6689, 0.6244], ["Er", 0.1073, 0.997, 0.7643], ["O", 0.0187, 0.4632, 0.7881], ["Er", 0.596, 0.5553, 0.7059], ["O", 0.9678, 0.9686, 0.6196], ["O", 0.2463, 0.0883, 0.8483], ["Er", 0.7154, 0.139, 0.6512], ["Er", 0.8523, 0.9037, 0.8812], ["O", 0.146, 0.3334, 0.9064], ["Er", 0.9872, 0.1653, 0.9346], ["O", 0.2082, 0.3481, 0.6228], ["Er", 0.8473, 0.7728, 0.8205], ["Er", 0.8991, 0.5729, 0.8853], ["Er", 0.8071, 0.3569, 0.94], ["Er", 0.4842, 0.2484, 0.9299], ["O", 0.6225, 0.1649, 0.9165], ["O", 0.479, 0.3373, 0.6857], ["O", 0.4303, 0.8208, 0.8999], ["La", 0.1566, 0.4016, 0.7594], ["O", 0.0076, 0.6166, 0.6885], ["O", 0.0501, 0.5815, 0.8514], ["O", 0.4855, 0.9601, 0.7218], ["O", 0.9139, 0.2761, 0.8448], ["La", 0.831, 0.1057, 0.8057], ["Er", 0.1622, 0.6706, 0.9394], ["Er", 0.7426, 0.2084, 0.877], ["O", 0.2523, 0.3714, 0.8527], ["O", 0.4801, 0.5964, 0.6692], ["Er", 0.8147, 0.8303, 0.6504], ["O", 0.9384, 0.926, 0.733], ["O", 0.4901, 0.3267, 0.8249], ["La", 0.5689, 0.4887, 0.8607], ["O", 0.6419, 0.7843, 0.6209], ["O", 0.1122, 0.7973, 0.7481], ["O", 0.5315, 0.9899, 0.6264], ["O", 0.8278, 0.9474, 0.8388], ["Er", 0.1191, 0.1343, 0.6431], ["O", 0.9293, 0.3948, 0.9004], ["Er", 0.0259, 0.1247, 0.7091], ["O", 0.6782, 0.9233, 0.7787], ["O", 0.9972, 0.5054, 0.9618], ["O", 0.1554, 0.3181, 0.9622], ["Er", 0.1429, 0.9644, 0.9371]]}, "definitions": "The barrier for holes is the channel's valence edge less the insulator's, and that for electrons is the insulator's conduction edge less the channel's. By our own rule, the glass's valence edge passes over one filled level for every 20 anions, which in oxides usually puts it 0.2 to 0.7 eV under the highest, and with nitrogen can put it further. Its conduction edge passes over up to as many empty levels that are spread over fewer than ten atoms.", "run_times": ["r²SCAN and HSE06 on the channel's crystal in our DFT code (4 atoms): 11 s on 16 vCPUs (Intel Xeon).", "melt, quench and vibrations of the glass with PET-MAD, 6 runs (95 atoms): 1,516 to 1,742 s each on 4 vCPUs (AMD EPYC).", "r²SCAN relaxation of the glass in our DFT code, 6 runs (95 atoms): 236 to 958 s each on 16 vCPUs (Intel Xeon).", "levels of the glass in our DFT code, once with HSE06 and twice with dielectric-dependent PBE0, 6 runs (95 atoms): 348 to 632 s each on 16 vCPUs (Intel Xeon).", "melt and quench of the insulator on the channel with PET-MAD, 10 runs (277 atoms): 1,313 to 5,399 s each on 16 vCPUs (AMD EPYC).", "r²SCAN relaxation of the stack in our DFT code, 10 runs (367 atoms): 609 to 1,323 s each on 16 vCPUs (Intel Xeon)."]}